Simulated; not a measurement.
{"formula": "(NH4)2NaFeF6", "space_group": "Fm-3m", "property": "band gap and magnetic moments under pressure", "method": {"name": "r²SCAN+U (U = 2.5 eV on Fe), from cells of slightly less and more volume with the shape and atoms relaxed, at 0 K", "program": "dft", "known_error": "In our tests of r²SCAN on nine mostly stiff crystals without moments, the gap's dE/d ln V was on average 1.0 eV from the measured one and its dE/dP 7 meV per GPa, though a soft crystal's error per GPa can be many times that, and those tests say nothing of a magnet's slopes."}, "notes": ["The remaining notes are on the crystal's structure and ground state.", "In our tests on five chlorides and bromides, the gap in r²SCAN with a U was up to 1.5 eV too narrow. We have tested no fluoride, whose gap may be several eV too narrow.", "r²SCAN+U can choose the wrong magnetic order, or give one to a crystal that really has none."], "caution": "Some of these results are doubtful; see the notes after them.", "values": {"gap_slope_with_pressure_meV_per_GPa": -11.2, "gap_slope_with_log_volume_eV": 0.49, "least_direct_gap_slope_with_log_volume_eV": 0.49, "log_moment_slope_with_log_volume": 0.0, "hydrostatic_bulk_modulus_GPa": 43.6}, "structure": {"cell": {"a": 8.525}, "sites": [["Na", "4a", 0, 0, 0], ["Fe", "4b", 0.5, 0.5, 0.5], ["N", "8c", 0.25, 0.25, 0.25], ["H", "32f", 0.3191, 0.3191, 0.3191], ["F", "24e", 0.2727, 0, 0]], "relaxed_in": "r²SCAN+U (U = 2.5 eV on Fe)", "starting_structure": "a calculated one from the Materials Project"}, "ground_state": {"method": "r²SCAN+U", "program": "dft", "energy_above_hull_meV_per_atom": 5, "band_gap_eV": 3.9, "magnetic_order": "antiferromagnetic"}, "notes_on_the_results": {"notes": ["With 2% less and more volume (steps of 0.02 in ln V), and the shape and atoms relaxed, in the same magnetic order, the pressure changes by +0.92 and −0.82 GPa, which is a bulk modulus of 43.6 GPa.", "The r²SCAN+U gap changes by −10 meV when squeezed and by +9 meV when stretched, so dE/d ln V is 0.49 eV and dE/dP is −11.2 meV per GPa.", "The gap stays direct, so the least direct gap has nearly the same slope.", "The integral of the spin density's size, which is 0.28 μB per atom, changes by +0.01% when squeezed and by −0.01% when stretched, so d ln m/d ln V is 0.00.", "A small strain leads to a lower energy, so the structure may be unstable, and these results are for it with its symmetry kept.", "A slope of under 1 eV in the volume is within the method's error, so even its sign is unsure."]}, "run_times": {"this_property": ["r²SCAN+U relaxation in a fixed cell, 5 runs (36 atoms, 108 k-points, spin-polarised): from 13 s (1 step) to 24 s (4 steps) on 16 vCPUs (AMD EPYC), summing to 94 s.", "r²SCAN+U single point with band energies, 3 runs (36 atoms, 108 k-points, bands at 16 k-points, spin-polarised): 12 to 14 s each on 16 vCPUs (AMD EPYC), summing to 40 s.", "Together these used 36 vCPU-minutes."]}}